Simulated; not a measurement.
{"formula": "MoN2F5", "space_group": "Immm", "property": "relaxed structure and formation energy", "method": {"name": "r²SCAN+U+rVV10 (U = 2.7 eV on Mo)", "program": "dft", "known_error": "On oxides and halides with a U in our tests, it missed measured formation enthalpies by 0.03 eV per atom and volumes by 2% on average; but in 131 F-rich crystals, r²SCAN+rVV10, mostly without a U, made every volume smaller than the measured one, by 6% on average. Its competing phases and elements may have used any of our builds. Put on one zero, their energies agreed within 0.13 meV per atom in nine of ten, but about one magnetic run in fifty ended in another state."}, "notes": ["A learned potential took the relaxation's first steps, and DFT finished it. No distortion of lower symmetry was looked for, except any that an order of spins or orbitals brings, so the crystal may be unstable against one.", "The hull is built from a list of measured and predicted phases of these elements, in the same method. Most of those were relaxed by a learned potential and then loosely by DFT, which in a few left the potential's cell as it was.", "The energies of the metals with a U, and of O₂, F₂ and Cl₂, each have a shift that is fitted to measured formation enthalpies.", "In our tests on fluorides of Cr and Co, the method favoured the metal's higher valence by about 0.2 eV per metal atom, which bears on the energy above the hull.", "A label such as F1 counts that element's sites, in the structure's order.", "The formation energy is relative to Mo's fitted energy, N₂ molecules and F₂'s fitted energy.", "Our list of phases has no other structure of this formula, so none was compared.", "Its gap is called direct or indirect in the zone of the magnetic cell, which is twice as large as the crystal's primitive cell and folds its bands.", "r²SCAN+U+rVV10 can choose the wrong magnetic order, or give one to a crystal that really has none.", "A U can give moments to a compound with one d electron that really has none, as it does the metal SrVO₃, and VO₂, whose ions really pair."], "caution": "Some of these results are doubtful; see the notes after them.", "values": {"formation_energy_eV_per_atom": -1.912, "energy_above_hull_meV_per_atom": 50, "band_gap_eV": 1.55, "gap_is_direct": false, "least_direct_gap_eV": 1.69, "density_g_per_cm3": 2.83, "volume_Å3_per_atom": 16.03, "magnetic_order": "antiferromagnetic", "kind_of_order_is_decided_in_this_method": true, "net_moment_μB_per_formula_unit": 0.0, "dimensions_of_bonding": 1, "is_polar": false, "nearest_neighbours_Å": {"N–N": 1.09, "Mo–F": 1.84}, "neighbours": {"Mo": "6 F (4 at 1.84 and 2 at 2.01 Å) [MoF₆ octahedron, angles 86 to 94°]", "N": "1 N at 1.09 Å", "F1": "2 Mo at 2.01 Å (180° apart)", "F2": "1 Mo at 1.84 Å"}, "lowest_mixture_of_other_formulas": [{"formula": "MoF5", "space_group": "C2/m", "share_of_atoms": 0.75, "formation_energy_eV_per_atom": -2.616, "structure_is_from": "the Materials Project"}, {"formula": "N2", "share_of_atoms": 0.25}], "energy_above_that_mixture_meV_per_atom": 50}, "structure": {"cell": {"a": 4.015, "b": 7.359, "c": 8.681}, "sites": [["Mo", "2a", 0, 0, 0], ["N", "4h", 0, 0.0743, 0.5], ["F", "2b", 0, 0.5, 0.5], ["F", "8l", 0, 0.1715, 0.1548]], "relaxed_in": "r²SCAN+U+rVV10 (U = 2.7 eV on Mo)", "before_relaxation": {"source": "a calculated one from the Alexandria database", "space_group": "Immm", "cell": {"a": 4.097, "b": 8.038, "c": 9.28}, "sites": [["Mo", "2a", 0, 0, 0], ["N", "4h", 0, 0.069, 0.5], ["F", "2b", 0, 0.5, 0.5], ["F", "8l", 0, 0.1608, 0.1476]]}}, "notes_on_the_results": {"notes": ["Through its 6 F, Mo shares corners with 2 Mo (Mo–F–Mo 180°). That count leaves out N.", "The strongest bonds, judged by their lengths, form chains and separate N₂ groups, and the shortest contact between those is F–F at 2.84 Å. That joins two of one kind of part, and not parts of different kinds.", "Occupations of the d shells' natural orbitals, out of 1 for each spin, with U = 2.7 eV on Mo: Mo, majority 0.97, 0.36, 0.32, 0.28 × 2 and minority 0.34, 0.29, 0.27, 0.26, 0.20.", "The electrons with a U may settle in several states, and this is the lowest that a search found in this cell.", "The gap in r²SCAN+U+rVV10 may be too narrow, but a U on Mo or W can also open a gap in a crystal that is really a metal."]}, "run_times": {"relaxation_and_ground_state": ["The learned potential PET-MAD, first guess at the structure, which DFT may not use (8 atoms): 13 s on 4 vCPUs (Intel Xeon).", "r²SCAN+U+rVV10 single point, 13 runs: from 6 s (8 atoms, 81 k-points, light settings) to 13 s (16 atoms, 40 k-points, spin-polarised, light settings) on 4 vCPUs (AMD EPYC), summing to 2.1 min.", "r²SCAN+U+rVV10 single point, 5 runs (16 atoms, spin-polarised, light settings): from 6 s (54 k-points) to 10 s (96 k-points) on 16 vCPUs (AMD EPYC), summing to 37 s.", "r²SCAN+U+rVV10 search for the lowest filling of the orbitals, 2 runs (spin-polarised, light settings): 13 s (16 atoms, 9 k-points) and 79 s (8 atoms, 24 k-points) on 4 vCPUs (AMD EPYC).", "r²SCAN+U+rVV10 relaxation, 7 runs (spin-polarised): from 7 s (8 atoms, 144 k-points, 2 steps) to 19 s (16 atoms, 180 k-points, 5 steps) on 16 vCPUs (AMD EPYC), summing to 84 s.", "r²SCAN+U+rVV10 single point with band energies, 2 runs (16 atoms, 180 k-points, spin-polarised): 16 s (bands at 63 k-points) and 19 s (bands at 106 k-points) on 16 vCPUs (AMD EPYC).", "Together these used 57 vCPU-minutes."]}}